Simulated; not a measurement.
{"formula": "Zr6AgAu", "space_group": "I4/mmm", "property": "optical response and colour of a metal", "method": {"name": "r²SCAN", "program": "dft", "known_error": "In our tests on 21 metals, its reflectance near 633 nm missed the measured one by 4 percentage points in the median, but by 19 to 28 in copper, TiN and AuAl₂, and in an earlier test by 38 in VN."}, "notes": ["The spectrum is that of independent particles, without local fields or spin–orbit coupling. The free electrons' damping isn't calculated, but taken as 0.1 eV. The transitions between bands are smeared by 0.1 eV, and their lifetimes, which would smooth peaks and dips, are left out.", "A reflectance is a flat surface's at normal incidence, and the colour is that of its mirror reflection in daylight. They and ε are means over polarisations. The film is free-standing and has that mean ε, and the sunlight is AM1.5G. The sphere is far smaller than the wavelength, and a value for a range is a mean over photon energy.", "The lowest plasmon is taken as the first energy at which ε₁ rises through zero with an ε₂ under 2, or under 5 if that zero is sharp. The strongest peak of energy loss can lie far higher. Over 8 eV ε₁ often grazes zero, so the plasmon can be many eV wide, and another zero could have counted. Its energy hasn't been tested against measurement."], "values": {"unscreened_plasma_energy_of_free_electrons_eV": 3.25, "least_unscreened_plasma_energy_over_polarisations_eV": 2.83, "polarisation_of_plasmon_and_onset": "across c", "lowest_plasmon_eV": 14.17, "interband_onset_eV": null, "reflectance_percent": {"450 nm": 55, "550 nm": 64, "633 nm": 65, "650 nm": 65}, "permittivity_at_633_nm": {"ε1": -9.3, "ε2": 27}, "interband_ε2": {"0.5 eV": 80, "0.75 eV": 54, "1 eV": 45, "1.25 eV": 42, "1.5 eV": 35, "2 eV": 26, "3 eV": 13, "5 eV": 8.2}, "plasmonic_quality_−ε1/ε2_at_633_nm": 0.34, "colour_CIELAB": {"L*": 84, "a*": 0, "b*": 8, "C*": 8}, "sunlight_absorbed_by_an_opaque_piece_percent": 36, "daylight_through_a_10_nm_film_percent": 21, "width_of_hyperbolic_range_eV": 0.0, "absorption_of_a_small_sphere_in_water_um2_per_um3": {"400 to 700 nm": 16, "700 to 1350 nm": 3.7}, "mean_interband_ε2_from_800_to_2500_nm": 48}, "structure": {"cell": {"a": 4.546, "c": 16.695}, "sites": [["Zr", "4e", 0, 0, 0.2489], ["Zr", "8g", 0, 0.5, 0.1179], ["Ag", "2a", 0, 0, 0], ["Au", "2b", 0, 0, 0.5]], "relaxed_in": "r²SCAN", "starting_structure": "a calculated one from the Alexandria database"}, "ground_state": {"method": "r²SCAN", "program": "dft", "energy_above_hull_meV_per_atom": 34, "magnetic_order": "none"}, "notes_on_the_results": {"notes": ["The free electrons' plasma energy is 3.25 eV (3.4 across c and 2.8 along c). The plasmon is given for light polarised across c, where the crystal conducts best. That polarisation's ε₁ first rises through zero at 0.83 eV, but with an ε₂ of 45 that is too damped to count as a plasmon. The lowest zero that is sharp, or has little loss, is the plasmon at 14.17 eV.", "For light polarised across c, the ε₂ of the transitions between bands is already over 1 at 0.3 eV, the lowest energy that is looked at, so no onset is given. A clear window, in which it stays under 1 just above the plasmon, is looked for only where the plasmon lies under 5 eV.", "The absorption of a small sphere of it in water has no strong, clear peak between 0.5 and 5 eV, but rises to 60 μm² per μm³ by 5 eV. The sphere's plasmon needs ε₁ near −3.5 and a small ε₂.", "From 0.83 eV to 1.17 eV, ε₁ is negative for one polarisation and positive for another, and that is the widest of several such stretches. But to count as hyperbolic it has to be larger in size than ε₂ in both, and no such range is 0.05 eV wide. Within that stretch it comes nearest at 1.04 eV, where ε is 3.7 + 44i across c and −4.4 + 51i along c."]}, "run_times": {"this_property": ["r²SCAN single point with independent-particle optics (8 atoms, 400 k-points, 200-point k-mesh for the optics, 136 bands, k·p interpolation between the k-points): 55 s on 4 vCPUs (AMD EPYC)."]}}